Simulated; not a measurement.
{"material": "amorphous SiO₂/largely crystalline HfO₂ with an oxide layer of 75% Al and 25% Pb", "family": "dipole layers between amorphous silica and largely crystalline hafnia", "design": {"dopant": "Pb", "codopant": "Al", "share": 75}, "added_cations_1e14_per_cm2": {"Al": 5.44, "Pb": 1.81}, "method": "Learned potentials made this structure. NEP89 quenched the two films, and PET-MAD relaxed them, and then, with every mass set to 25 u, melted the middle of the stack at 5000 K, held it at 3200 K for 4.5 ps, cooled it to 1400 K in 9 ps and then to 100 K, and relaxed it. r²SCAN at 500 eV (PAW, Γ point, dipole correction) then relaxed it for up to 12 steps, towards 0.12 eV/Å. Atoms tagged 0 stayed where the potentials put them, and those tagged 2 moved as one body. The undoped stacks' and crystalline oxides' values were calculated beforehand in the DFT code, with the same PAW files. A threshold shift is the vacuum step of a blank, which is the same stack with a layer of HfO₂, less this stack's.", "check_against_measurements": "This method missed its check: for six elements, differences between mean shifts were 0.32 V off, where 0.25 was allowed and predicting no change gives 0.44. That supports a large change's direction, and not its size. The other quantities are unchecked. Measured with Al alone, in other stacks: +40 mV for each 10¹⁴/cm² (Suarez-Segovia et al., IEEE Electron Device Letters), and +0.12 V for 0.56 nm of its oxide (Zheng et al., IEEE Transactions on Electron Devices, 2022). No measured shift was compared for Pb.", "limits": "There is no silicon channel, gate metal or fixed charge, and the layer was put at the interface by hand. The potentials have no explicit long-range electrostatics. PET-MAD's energies favour large dipoles more than r²SCAN's do, so it probably exaggerates differences between layers. The slab's free faces can set its gap. The melt's height is fixed by an assumed volume for each oxide, which the added thickness mostly repeats.", "note": "This is one small glass. Its step scatters from glass to glass by 0.6 to 1.2 V, depending on the layer, so only the mean of many is a prediction. A state's shares are as the DFT code divides it among the atoms, and another division would give other shares.", "zero_of_the_shifts": "The blank only adds HfO₂ to HfO₂, which should shift nothing, yet its vacuum step lies 0.26 ± 0.05 V from that of the stack with no layer, for an unknown cause. So the zero of these shifts is unsure by about that much, and those from the blank were mostly more negative than the measured ones. This layer's mean shift is negative from the blank and positive from the stack with no layer, so the calculation doesn't show which way it moves a threshold.", "threshold_shift_of_all_cells_V": {"mean": -0.208, "standard_error": 0.081, "cells": 128, "mean_from_the_stack_with_no_layer": 0.057}, "r2SCAN": {"vacuum_step_hafnia_less_silica_eV": -0.342, "slab_gap_eV": 3.548, "highest_filled_state_shares": {"O": 0.95, "Si": 0.0, "Hf": 0.05, "Al": 0.0, "Pb": 0.0}, "lowest_empty_state_shares": {"O": 0.53, "Si": 0.44, "Hf": 0.01, "Al": 0.02, "Pb": 0.01}, "threshold_shift_V": -1.28, "largest_force_left_eV_per_angstrom": 0.074, "dopants": {"Al": {"effective_coordination_number": 4.13, "oxygen_bond_angstrom": 1.786, "share_of_its_oxygens_on_Si": 0.39, "share_of_its_oxygens_on_Hf": 0.65}, "Pb": {"effective_coordination_number": 4.08, "oxygen_bond_angstrom": 2.446, "share_of_its_oxygens_on_Si": 0.2, "share_of_its_oxygens_on_Hf": 0.8}}, "Si_O_Si_bridges": 42, "oxygens_on_one_Si": 11, "O_O_bonds": 0}, "structure_from_the_learned_potentials": {"cell_angstrom": [10.5, 10.5, 29.0], "elements": "O Si O Si O O O Si Si Si Si O O O O O O O Si O O O O O O O O Si Si O O O Si Si Si Si O O O O O Si O Si Si O O Si O O O Si Si Si O O Si O O O O O O O O O O Si Si O O Si O O O O Hf O Hf O Hf O O O O O O O Hf O O O O Hf O Hf Hf Hf Hf Hf O O O O O O O O Hf Hf O O O O O O O O Hf Hf O O Hf O Hf O O Hf O Hf O Hf O O Hf O Hf O Hf Hf O Hf O O O O Al Al O Pb O O Pb Al O O Al O O Al O O Al", "tags": "1110001101110111100011001101110100101100111100011110000000010000010000011221121111111212211212212211222212111121112221121222222221121121221211221111111111111111111", "positions_angstrom": [[9.964, 7.436, 12.342], [1.329, 0.149, 14.662], [6.318, 2.374, 10.006], [8.991, 2.382, 6.488], [5.299, 9.043, 7.387], [9.316, 6.219, 5.402], [4.16, 9.683, 12.062], [8.532, 0.474, 11.755], [4.609, 7.704, 7.97], [9.383, 1.948, 14.194], [5.171, 2.477, 11.182], [2.184, 0.462, 13.306], [9.418, 9.768, 7.75], [8.981, 1.781, 12.644], [7.252, 5.174, 9.891], [3.264, 6.69, 11.753], [4.13, 5.329, 9.708], [3.86, 3.095, 8.276], [1.38, 1.75, 6.847], [6.755, 5.609, 5.395], [9.432, 3.557, 14.438], [4.561, 7.803, 9.579], [10.026, 8.776, 5.401], [5.055, 3.831, 6.136], [5.331, 4.028, 11.597], [8.54, 1.037, 10.212], [8.08, 2.36, 7.842], [4.425, 6.625, 10.69], [0.435, 4.751, 10.449], [9.852, 10.044, 11.917], [10.437, 7.407, 7.6], [5.369, 1.623, 12.533], [5.292, 5.45, 6.068], [2.692, 6.386, 6.419], [2.841, 1.128, 9.56], [8.342, 5.941, 9.028], [5.834, 6.501, 11.496], [9.862, 5.548, 9.626], [0.071, 2.704, 6.76], [8.96, 0.892, 5.784], [1.766, 4.245, 9.778], [2.622, 10.117, 12.015], [7.716, 4.628, 12.361], [0.067, 8.661, 11.543], [9.948, 10.167, 6.251], [8.339, 5.241, 7.587], [8.464, 3.611, 5.569], [7.44, 1.57, 9.15], [7.2, 10.232, 12.249], [2.026, 0.262, 10.654], [7.396, 3.706, 16.507], [4.161, 2.634, 6.753], [5.199, 0.071, 7.902], [8.218, 5.172, 5.968], [0.951, 0.298, 6.249], [2.693, 2.35, 6.082], [10.4, 7.28, 5.969], [2.547, 5.174, 7.512], [3.906, 0.121, 8.881], [10.486, 8.526, 9.93], [8.208, 7.57, 8.869], [5.4, 6.366, 7.435], [3.919, 6.022, 5.385], [6.625, 0.3, 8.61], [1.715, 1.569, 8.41], [5.444, 9.747, 19.96], [4.995, 1.237, 6.776], [9.597, 8.398, 8.6], [3.162, 4.442, 8.84], [3.12, 7.67, 7.313], [1.366, 6.71, 5.567], [6.57, 5.059, 11.38], [5.476, 2.562, 19.857], [1.817, 9.778, 23.611], [1.818, 6.28, 23.615], [8.328, 2.6, 19.492], [3.681, 4.67, 19.344], [1.816, 2.778, 23.611], [3.832, 9.261, 16.162], [5.281, 8.134, 17.707], [9.702, 1.041, 19.492], [2.74, 6.553, 19.666], [2.669, 8.104, 17.566], [5.272, 6.402, 19.937], [2.4, 0.131, 15.876], [4.222, 4.53, 21.602], [10.254, 6.852, 16.363], [9.472, 4.536, 21.6], [2.968, 8.029, 23.187], [7.065, 1.163, 17.479], [9.064, 5.938, 14.268], [9.476, 8.028, 21.602], [1.57, 6.453, 13.984], [2.965, 1.028, 23.184], [6.743, 1.031, 21.798], [1.251, 6.72, 18.182], [0.382, 9.778, 22.082], [5.633, 6.28, 22.086], [3.851, 8.224, 19.436], [6.594, 9.743, 18.285], [9.469, 1.035, 21.599], [1.497, 4.53, 21.797], [9.509, 9.782, 23.55], [9.507, 2.783, 23.551], [4.671, 0.207, 17.654], [9.51, 6.28, 23.557], [0.086, 9.829, 20.088], [5.195, 4.621, 18.014], [10.484, 7.38, 14.377], [9.556, 4.359, 19.509], [6.747, 4.531, 21.796], [0.192, 5.992, 19.881], [9.966, 1.074, 17.512], [3.542, 8.209, 14.558], [4.219, 1.03, 21.601], [7.07, 6.28, 23.614], [4.26, 9.781, 23.559], [0.312, 1.425, 14.732], [3.985, 0.971, 19.477], [8.214, 1.03, 23.183], [2.845, 9.897, 19.705], [4.26, 6.278, 23.555], [8.219, 8.029, 23.185], [1.502, 8.029, 21.795], [2.965, 4.528, 23.185], [7.066, 2.782, 23.612], [6.75, 8.028, 21.797], [5.629, 2.781, 22.085], [7.068, 9.779, 23.612], [6.781, 3.118, 18.393], [7.68, 4.961, 18.977], [5.63, 9.779, 22.086], [7.699, 7.842, 18.893], [8.161, 9.353, 16.754], [0.38, 2.78, 22.082], [10.102, 4.379, 17.536], [8.217, 4.53, 23.185], [1.494, 1.029, 21.795], [8.842, 4.952, 16.076], [0.382, 6.281, 22.086], [0.319, 2.771, 19.916], [6.385, 6.355, 18.263], [4.224, 8.036, 21.604], [4.256, 2.78, 23.554], [1.679, 8.726, 12.112], [0.098, 4.412, 11.925], [2.768, 7.426, 13.218], [5.555, 10.385, 12.907], [8.165, 10.16, 19.521], [1.493, 2.853, 17.29], [3.002, 2.693, 19.084], [7.707, 6.532, 16.655], [5.804, 1.869, 15.271], [9.183, 8.646, 19.821], [2.268, 4.952, 17.856], [8.214, 1.237, 15.057], [9.254, 4.703, 13.052], [3.678, 2.166, 10.549], [10.14, 8.025, 18.459], [8.874, 7.794, 17.255], [0.425, 9.317, 14.642], [5.332, 10.272, 14.704], [8.565, 0.565, 16.637]]}, "structure_after_r2SCAN": {"cell_angstrom": [10.5, 10.5, 29.0], "elements": "O Si O Si O O O Si Si Si Si O O O O O O O Si O O O O O O O O Si Si O O O Si Si Si Si O O O O O Si O Si Si O O Si O O O Si Si Si O O Si O O O O O O O O O O Si Si O O Si O O O O Hf O Hf O Hf O O O O O O O Hf O O O O Hf O Hf Hf Hf Hf Hf O O O O O O O O Hf Hf O O O O O O O O Hf Hf O O Hf O Hf O O Hf O Hf O Hf O O Hf O Hf O Hf Hf O Hf O O O O Al Al O Pb O O Pb Al O O Al O O Al O O Al", "tags": "1110001101110111100011001101110100101100111100011110000000010000010000011221121111111212211212212211222212111121112221121222222221121121221211221111111111111111111", "positions_angstrom": [[9.906, 7.493, 12.302], [1.197, 0.317, 14.605], [6.278, 2.396, 9.965], [8.991, 2.382, 6.488], [5.299, 9.043, 7.387], [9.316, 6.219, 5.402], [4.109, 9.765, 12.092], [8.492, 0.542, 11.761], [4.609, 7.704, 7.97], [9.251, 2.138, 14.159], [5.152, 2.513, 11.159], [2.056, 0.582, 13.24], [9.418, 9.768, 7.75], [8.914, 1.879, 12.606], [7.182, 5.215, 9.831], [3.233, 6.747, 11.781], [4.094, 5.354, 9.722], [3.86, 3.095, 8.276], [1.38, 1.75, 6.847], [6.755, 5.609, 5.395], [9.329, 3.742, 14.415], [4.535, 7.813, 9.576], [10.026, 8.776, 5.401], [5.055, 3.831, 6.136], [5.33, 4.062, 11.57], [8.512, 1.077, 10.207], [8.08, 2.36, 7.842], [4.385, 6.654, 10.706], [0.442, 4.783, 10.473], [9.809, 10.105, 11.885], [10.437, 7.407, 7.6], [5.338, 1.685, 12.514], [5.292, 5.45, 6.068], [2.692, 6.386, 6.419], [2.836, 1.127, 9.557], [8.342, 5.941, 9.028], [5.801, 6.534, 11.492], [9.839, 5.533, 9.643], [0.071, 2.704, 6.76], [8.96, 0.892, 5.784], [1.747, 4.259, 9.764], [2.568, 10.173, 12.025], [7.751, 4.72, 12.271], [0.028, 8.723, 11.528], [9.948, 10.167, 6.251], [8.339, 5.241, 7.587], [8.464, 3.611, 5.569], [7.419, 1.585, 9.143], [7.162, 10.297, 12.262], [2.002, 0.268, 10.629], [7.138, 3.991, 16.409], [4.161, 2.634, 6.753], [5.199, 0.071, 7.902], [8.218, 5.172, 5.968], [0.951, 0.298, 6.249], [2.693, 2.35, 6.082], [10.4, 7.28, 5.969], [2.547, 5.174, 7.512], [3.906, 0.121, 8.881], [10.496, 8.556, 9.916], [8.208, 7.57, 8.869], [5.4, 6.366, 7.435], [3.919, 6.022, 5.385], [6.625, 0.3, 8.61], [1.715, 1.569, 8.41], [5.248, 10.109, 19.879], [4.995, 1.237, 6.776], [9.597, 8.398, 8.6], [3.162, 4.442, 8.84], [3.12, 7.67, 7.313], [1.366, 6.71, 5.567], [6.552, 5.104, 11.34], [5.255, 2.933, 19.78], [1.602, 10.154, 23.539], [1.603, 6.656, 23.543], [8.117, 2.948, 19.429], [3.475, 5.011, 19.282], [1.601, 3.153, 23.539], [3.712, 9.475, 16.113], [5.104, 8.469, 17.617], [9.512, 1.401, 19.433], [2.535, 6.888, 19.643], [2.51, 8.412, 17.529], [5.082, 6.78, 19.857], [2.268, 0.329, 15.807], [4.007, 4.906, 21.53], [10.085, 7.102, 16.329], [9.257, 4.911, 21.528], [2.753, 8.404, 23.115], [6.889, 1.482, 17.417], [8.926, 6.139, 14.223], [9.261, 8.403, 21.53], [1.461, 6.538, 14.015], [2.75, 1.404, 23.112], [6.528, 1.406, 21.726], [1.062, 7.07, 18.15], [0.167, 10.154, 22.01], [5.418, 6.655, 22.014], [3.658, 8.561, 19.393], [6.412, 10.071, 18.229], [9.254, 1.41, 21.527], [1.282, 4.906, 21.725], [9.294, 10.158, 23.478], [9.292, 3.158, 23.479], [4.5, 0.552, 17.56], [9.295, 6.655, 23.485], [-0.11, 10.191, 20.008], [4.988, 4.976, 17.954], [10.395, 7.535, 14.359], [9.347, 4.704, 19.451], [6.532, 4.907, 21.724], [-0.032, 6.351, 19.798], [9.778, 1.432, 17.455], [3.407, 8.349, 14.549], [4.004, 1.405, 21.529], [6.854, 6.655, 23.542], [4.044, 10.156, 23.487], [0.179, 1.586, 14.67], [3.784, 1.314, 19.393], [7.999, 1.406, 23.111], [2.661, 10.241, 19.636], [4.044, 6.653, 23.483], [8.004, 8.405, 23.113], [1.287, 8.405, 21.723], [2.75, 4.903, 23.113], [6.851, 3.157, 23.54], [6.534, 8.404, 21.725], [5.414, 3.157, 22.013], [6.853, 10.154, 23.54], [6.574, 3.452, 18.335], [7.476, 5.289, 18.879], [5.415, 10.154, 22.014], [7.515, 8.167, 18.825], [7.981, 9.663, 16.694], [0.164, 3.156, 22.01], [9.882, 4.644, 17.468], [8.002, 4.906, 23.113], [1.278, 1.405, 21.723], [8.61, 5.201, 16.026], [0.166, 6.656, 22.014], [0.111, 3.137, 19.85], [6.188, 6.691, 18.182], [4.009, 8.411, 21.532], [4.041, 3.155, 23.482], [1.629, 8.775, 12.122], [0.127, 4.533, 11.97], [2.686, 7.478, 13.241], [5.516, 10.471, 12.935], [7.977, 10.504, 19.445], [1.294, 3.233, 17.159], [2.787, 3.034, 18.985], [7.531, 6.836, 16.581], [5.577, 2.037, 15.323], [9.005, 8.999, 19.737], [2.065, 5.304, 17.79], [8.05, 1.483, 15.009], [9.241, 4.893, 13.043], [3.657, 2.19, 10.53], [9.959, 8.394, 18.362], [8.691, 8.1, 17.177], [0.308, 9.474, 14.582], [5.23, 10.407, 14.718], [8.398, 0.864, 16.598]]}, "run_times": ["melt and quench of 2 cells with the learned potential PET-MAD, 64 runs (163 atoms): 2,264 to 5,360 s each on 4 vCPUs (AMD EPYC, Intel Xeon).", "r²SCAN relaxation, 128 runs (163 atoms): 98 to 851 s each on 16 vCPUs (AMD EPYC, Intel Xeon).", "HSE06 single point, 4 runs (163 atoms): 408 to 839 s each on 16 vCPUs (AMD EPYC, Intel Xeon)."]}